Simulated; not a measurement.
{"formula": "Sr2DySbO6", "space_group": "P2_1/c", "property": "shifts of the vibrations at Γ with pressure", "method": {"name": "harmonic modes at Γ, from force constants by perturbation theory in r²SCAN, in cells with 2% less and more volume, with the shape and atoms relaxed", "program": "Our DFT code, with our own scripts for the modes and their slopes", "known_error": "In our tests on 14 insulators without moments, half of 62 measured slopes, all under 10 cm⁻¹ per GPa, were met within 0.4, and nine in ten within 1.1."}, "notes": ["A Grüneisen parameter is −d ln ν/d ln V, and a slope is that times the frequency over the bulk modulus, both at zero pressure and 0 K.", "In our tests, two codes' Grüneisen parameters differed by up to 0.15 for lines above 170 cm⁻¹, and mostly by up to 0.4 for those from 90 to 150, and none under 90 was compared. For a line near 90 cm⁻¹ that pressure softens fast, they were −5.9 and −4.4.", "Polar modes are taken at their transverse frequencies.", "The cell's angles change too, so the axes' changes needn't add up to the volume's.", "Our tests of these vibrations against measurement had no crystal with a partly filled 4f shell in the core.", "The values leave out spin–orbit coupling.", "The remaining notes are on the crystal's structure and ground state.", "Dy is calculated as trivalent, with its 4f electrons held in the core, so their moment and levels are left out. Its PAW file is pslibrary's, regenerated with an added f projector that was set by agreement with VASP.", "The gap in r²SCAN is usually too narrow, but the 4f levels that are left out, above all Pr's and Tb's, can really lie inside a wide gap, and make the real one narrower still.", "The ground state's values with spin–orbit coupling are our DFT code's without it, plus the changes that VASP finds in r²SCAN, since our DFT code can't add it with our PAW files that hold 4f electrons in the core."], "caution": "The crystal's structure or ground state is in some doubt; see the notes after the results.", "structure": {"cell": {"a": 5.815, "b": 5.865, "c": 10.07, "beta": 125.04}, "sites": [["Sr", "4e", 0.2583, 0.0329, 0.7505], ["Dy", "2a", 0, 0, 0], ["Sb", "2d", 0.5, 0, 0.5], ["O", "4e", 0.1894, 0.02, 0.2651], ["O", "4e", 0.2683, 0.7007, 0.039], ["O", "4e", 0.3437, 0.2279, 0.0413]], "relaxed_in": "r²SCAN", "starting_structure": "a calculated one from the Materials Project"}, "values": {"highest_mode_slope_cm-1_per_GPa": 6.5, "highest_mode_gruneisen_parameter": 1.28, "least_gruneisen_parameter_of_modes_from_50_cm-1": 0.4, "modes": [{"frequency_cm-1": 88, "symmetry": "Au", "allowed_in": "infrared", "gruneisen_parameter": 1.3, "slope_cm-1_per_GPa": 0.8, "kinetic_energy_and_motion": "Sr 43%, Dy 35%"}, {"frequency_cm-1": 92, "symmetry": "Bu", "allowed_in": "infrared", "gruneisen_parameter": 2.2, "slope_cm-1_per_GPa": 1.4, "kinetic_energy_and_motion": "Dy 49%, Sr 43%"}, {"frequency_cm-1": 99, "symmetry": "Ag", "allowed_in": "Raman", "gruneisen_parameter": 2.2, "slope_cm-1_per_GPa": 1.5, "kinetic_energy_and_motion": "Sr 79%, O 21%"}, {"frequency_cm-1": 103, "symmetry": "Au", "allowed_in": "infrared", "gruneisen_parameter": 2.1, "slope_cm-1_per_GPa": 1.5, "kinetic_energy_and_motion": "Sr 73%, Dy 18%"}, {"frequency_cm-1": 112, "symmetry": "Ag", "allowed_in": "Raman", "gruneisen_parameter": 2.6, "slope_cm-1_per_GPa": 1.9, "kinetic_energy_and_motion": "Sr 57%, O 43%"}, {"frequency_cm-1": 112, "symmetry": "Bu", "allowed_in": "infrared", "gruneisen_parameter": 1.1, "slope_cm-1_per_GPa": 0.9, "kinetic_energy_and_motion": "Sr 36%, Sb 35%, O 23%"}, {"frequency_cm-1": 114, "symmetry": "Bg", "allowed_in": "Raman", "gruneisen_parameter": 1.9, "slope_cm-1_per_GPa": 1.5, "kinetic_energy_and_motion": "Sr 93%"}, {"frequency_cm-1": 122, "symmetry": "Au", "allowed_in": "infrared", "gruneisen_parameter": 1.8, "slope_cm-1_per_GPa": 1.5, "kinetic_energy_and_motion": "Sr 53%, Sb 23%"}, {"frequency_cm-1": 127, "symmetry": "Ag", "allowed_in": "Raman", "gruneisen_parameter": 2.8, "slope_cm-1_per_GPa": 2.4, "kinetic_energy_and_motion": "Sr 94%"}, {"frequency_cm-1": 130, "symmetry": "Au", "allowed_in": "infrared", "gruneisen_parameter": 0.4, "slope_cm-1_per_GPa": 0.3, "kinetic_energy_and_motion": "Dy 75%, Sb 20%"}, {"frequency_cm-1": 133, "symmetry": "Bu", "allowed_in": "infrared", "gruneisen_parameter": 2.6, "slope_cm-1_per_GPa": 2.3, "kinetic_energy_and_motion": "Sr 62%, Dy 19%"}, {"frequency_cm-1": 138, "symmetry": "Bg", "allowed_in": "Raman", "gruneisen_parameter": 2.4, "slope_cm-1_per_GPa": 2.3, "kinetic_energy_and_motion": "Sr 89%"}, {"frequency_cm-1": 142, "symmetry": "Au", "allowed_in": "infrared", "gruneisen_parameter": 2.5, "slope_cm-1_per_GPa": 2.4, "kinetic_energy_and_motion": "Sr 62%"}, {"frequency_cm-1": 143, "symmetry": "Bg", "allowed_in": "Raman", "gruneisen_parameter": 1.7, "slope_cm-1_per_GPa": 1.6, "kinetic_energy_and_motion": "O 89%"}, {"frequency_cm-1": 146, "symmetry": "Bu", "allowed_in": "infrared", "gruneisen_parameter": 2.3, "slope_cm-1_per_GPa": 2.3, "kinetic_energy_and_motion": "Sr 62%, Dy 19%"}, {"frequency_cm-1": 151, "symmetry": "Bg", "allowed_in": "Raman", "gruneisen_parameter": 1.8, "slope_cm-1_per_GPa": 1.8, "kinetic_energy_and_motion": "O 72%, Sr 28%"}, {"frequency_cm-1": 154, "symmetry": "Bg", "allowed_in": "Raman", "gruneisen_parameter": 1.7, "slope_cm-1_per_GPa": 1.8, "kinetic_energy_and_motion": "Sr 66%, O 34%"}, {"frequency_cm-1": 171, "symmetry": "Ag", "allowed_in": "Raman", "gruneisen_parameter": 2.31, "slope_cm-1_per_GPa": 2.7, "kinetic_energy_and_motion": "Sr 60%, O 40%"}, {"frequency_cm-1": 182, "symmetry": "Au", "allowed_in": "infrared", "gruneisen_parameter": 1.34, "slope_cm-1_per_GPa": 1.6, "kinetic_energy_and_motion": "Sb 39%, O 31%, Dy 29%"}, {"frequency_cm-1": 191, "symmetry": "Bu", "allowed_in": "infrared", "gruneisen_parameter": 1.34, "slope_cm-1_per_GPa": 1.7, "kinetic_energy_and_motion": "Dy 56%, O 28%"}, {"frequency_cm-1": 193, "symmetry": "Bu", "allowed_in": "infrared", "gruneisen_parameter": 1.69, "slope_cm-1_per_GPa": 2.2, "kinetic_energy_and_motion": "Dy 47%, O 30%, Sb 22%"}, {"frequency_cm-1": 198, "symmetry": "Au", "allowed_in": "infrared", "gruneisen_parameter": 1.69, "slope_cm-1_per_GPa": 2.3, "kinetic_energy_and_motion": "Dy 44%, O 29%, Sb 27%"}, {"frequency_cm-1": 200, "symmetry": "Bu", "allowed_in": "infrared", "gruneisen_parameter": 2.14, "slope_cm-1_per_GPa": 2.9, "kinetic_energy_and_motion": "O 34%, Dy 31%, Sr 18%"}, {"frequency_cm-1": 212, "symmetry": "Au", "allowed_in": "infrared", "gruneisen_parameter": 1.74, "slope_cm-1_per_GPa": 2.5, "kinetic_energy_and_motion": "O 41%, Dy 28%, Sr 21%"}, {"frequency_cm-1": 215, "symmetry": "Ag", "allowed_in": "Raman", "gruneisen_parameter": 0.86, "slope_cm-1_per_GPa": 1.2, "kinetic_energy_and_motion": "O 95%"}, {"frequency_cm-1": 247, "symmetry": "Ag", "allowed_in": "Raman", "gruneisen_parameter": 2.38, "slope_cm-1_per_GPa": 4.0, "kinetic_energy_and_motion": "O 96%"}, {"frequency_cm-1": 252, "symmetry": "Au", "allowed_in": "infrared", "gruneisen_parameter": 0.88, "slope_cm-1_per_GPa": 1.5, "kinetic_energy_and_motion": "O 84%"}, {"frequency_cm-1": 255, "symmetry": "Au", "allowed_in": "infrared", "gruneisen_parameter": 1.06, "slope_cm-1_per_GPa": 1.8, "kinetic_energy_and_motion": "O 86%"}, {"frequency_cm-1": 264, "symmetry": "Bg", "allowed_in": "Raman", "gruneisen_parameter": 2.01, "slope_cm-1_per_GPa": 3.6, "kinetic_energy_and_motion": "O 90%"}, {"frequency_cm-1": 271, "symmetry": "Bu", "allowed_in": "infrared", "gruneisen_parameter": 0.81, "slope_cm-1_per_GPa": 1.5, "kinetic_energy_and_motion": "O 84%"}, {"frequency_cm-1": 275, "symmetry": "Bu", "allowed_in": "infrared", "gruneisen_parameter": 0.72, "slope_cm-1_per_GPa": 1.4, "kinetic_energy_and_motion": "O 84%"}, {"frequency_cm-1": 304, "symmetry": "Au", "allowed_in": "infrared", "gruneisen_parameter": 1.65, "slope_cm-1_per_GPa": 3.4, "kinetic_energy_and_motion": "O 91%"}, {"frequency_cm-1": 324, "symmetry": "Bu", "allowed_in": "infrared", "gruneisen_parameter": 1.43, "slope_cm-1_per_GPa": 3.1, "kinetic_energy_and_motion": "O 79%, Sb 18%"}, {"frequency_cm-1": 329, "symmetry": "Au", "allowed_in": "infrared", "gruneisen_parameter": 0.66, "slope_cm-1_per_GPa": 1.5, "kinetic_energy_and_motion": "O 49%, Sb 47%"}, {"frequency_cm-1": 339, "symmetry": "Ag", "allowed_in": "Raman", "gruneisen_parameter": 0.74, "slope_cm-1_per_GPa": 1.7, "kinetic_energy_and_motion": "O 99%"}, {"frequency_cm-1": 342, "symmetry": "Bu", "allowed_in": "infrared", "gruneisen_parameter": 1.04, "slope_cm-1_per_GPa": 2.4, "kinetic_energy_and_motion": "O 63%, Sb 34%"}, {"frequency_cm-1": 352, "symmetry": "Bu", "allowed_in": "infrared", "gruneisen_parameter": 1.14, "slope_cm-1_per_GPa": 2.7, "kinetic_energy_and_motion": "O 66%, Sb 32%"}, {"frequency_cm-1": 366, "symmetry": "Bg", "allowed_in": "Raman", "gruneisen_parameter": 1.08, "slope_cm-1_per_GPa": 2.7, "kinetic_energy_and_motion": "O 99%"}, {"frequency_cm-1": 373, "symmetry": "Bu", "allowed_in": "infrared", "gruneisen_parameter": 0.57, "slope_cm-1_per_GPa": 1.4, "kinetic_energy_and_motion": "O 67%, Sb 26%"}, {"frequency_cm-1": 386, "symmetry": "Au", "allowed_in": "infrared", "gruneisen_parameter": 0.8, "slope_cm-1_per_GPa": 2.1, "kinetic_energy_and_motion": "O 70%, Sb 25%"}, {"frequency_cm-1": 395, "symmetry": "Bg", "allowed_in": "Raman", "gruneisen_parameter": 0.74, "slope_cm-1_per_GPa": 2.0, "kinetic_energy_and_motion": "O 99%"}, {"frequency_cm-1": 405, "symmetry": "Ag", "allowed_in": "Raman", "gruneisen_parameter": 0.93, "slope_cm-1_per_GPa": 2.6, "kinetic_energy_and_motion": "O 100%"}, {"frequency_cm-1": 410, "symmetry": "Ag", "allowed_in": "Raman", "gruneisen_parameter": 0.95, "slope_cm-1_per_GPa": 2.6, "kinetic_energy_and_motion": "O 100%"}, {"frequency_cm-1": 438, "symmetry": "Bg", "allowed_in": "Raman", "gruneisen_parameter": 1.0, "slope_cm-1_per_GPa": 3.0, "kinetic_energy_and_motion": "O 100%"}, {"frequency_cm-1": 455, "symmetry": "Au", "allowed_in": "infrared", "gruneisen_parameter": 0.79, "slope_cm-1_per_GPa": 2.5, "kinetic_energy_and_motion": "O 80%, Sb 16%"}, {"frequency_cm-1": 571, "symmetry": "Ag", "allowed_in": "Raman", "gruneisen_parameter": 1.87, "slope_cm-1_per_GPa": 7.2, "kinetic_energy_and_motion": "O 100%; stretches Sb–O"}, {"frequency_cm-1": 574, "symmetry": "Bg", "allowed_in": "Raman", "gruneisen_parameter": 1.81, "slope_cm-1_per_GPa": 7.0, "kinetic_energy_and_motion": "O 100%; stretches Sb–O"}, {"frequency_cm-1": 576, "symmetry": "Ag", "allowed_in": "Raman", "gruneisen_parameter": 1.83, "slope_cm-1_per_GPa": 7.1, "kinetic_energy_and_motion": "O 100%; stretches Sb–O"}, {"frequency_cm-1": 598, "symmetry": "Bu", "allowed_in": "infrared", "gruneisen_parameter": 1.7, "slope_cm-1_per_GPa": 6.9, "kinetic_energy_and_motion": "O 94%; stretches Sb–O"}, {"frequency_cm-1": 599, "symmetry": "Au", "allowed_in": "infrared", "gruneisen_parameter": 1.79, "slope_cm-1_per_GPa": 7.3, "kinetic_energy_and_motion": "O 93%; stretches Sb–O"}, {"frequency_cm-1": 602, "symmetry": "Au", "allowed_in": "infrared", "gruneisen_parameter": 1.69, "slope_cm-1_per_GPa": 6.9, "kinetic_energy_and_motion": "O 94%; stretches Sb–O"}, {"frequency_cm-1": 608, "symmetry": "Bu", "allowed_in": "infrared", "gruneisen_parameter": 1.74, "slope_cm-1_per_GPa": 7.2, "kinetic_energy_and_motion": "O 94%; stretches Sb–O"}, {"frequency_cm-1": 610, "symmetry": "Au", "allowed_in": "infrared", "gruneisen_parameter": 1.65, "slope_cm-1_per_GPa": 6.8, "kinetic_energy_and_motion": "O 94%; stretches Sb–O"}, {"frequency_cm-1": 615, "symmetry": "Bu", "allowed_in": "infrared", "gruneisen_parameter": 1.62, "slope_cm-1_per_GPa": 6.8, "kinetic_energy_and_motion": "O 95%; stretches Sb–O"}, {"frequency_cm-1": 701, "symmetry": "Bg", "allowed_in": "Raman", "gruneisen_parameter": 1.35, "slope_cm-1_per_GPa": 6.4, "kinetic_energy_and_motion": "O 99%; stretches Sb–O"}, {"frequency_cm-1": 733, "symmetry": "Bg", "allowed_in": "Raman", "gruneisen_parameter": 1.28, "slope_cm-1_per_GPa": 6.4, "kinetic_energy_and_motion": "O 100%; stretches Sb–O"}, {"frequency_cm-1": 747, "symmetry": "Ag", "allowed_in": "Raman", "gruneisen_parameter": 1.28, "slope_cm-1_per_GPa": 6.5, "kinetic_energy_and_motion": "O 100%; stretches Sb–O"}], "bulk_modulus_GPa": 148, "percent_change_of_axes_for_1_percent_of_volume": {"a": 0.31, "b": 0.34, "c": 0.33}}, "ground_state": {"method": "r²SCAN", "program": "our DFT code", "energy_above_hull_meV_per_atom": 0, "magnetic_order_without_4f_moments": "none"}, "notes_on_the_results": {"notes": ["A separate calculation of its harmonic spectrum, by frozen waves, found no imaginary mode at its own wavevectors.", "The remaining notes are on the crystal's structure and ground state.", "Learned potentials relaxed some other structures of this formula and put them higher, and DFT didn't calculate them, so one may still be lower."]}, "run_times": {"this_property": ["Our DFT code, r²SCAN relaxation in a fixed cell, 7 runs (20 atoms, 150 k-points): from 12 s (3 steps) to 30 s (4 steps) on 16 vCPUs (AMD EPYC), summing to 2.6 min.", "Our DFT code, r²SCAN DFPT Γ-point phonons with their ground state, 3 runs (20 atoms, 36 k-points): 3.7 to 5.7 min each on 16 vCPUs (AMD EPYC), summing to 14 min.", "Together these used 4.5 vCPU-hours."]}}